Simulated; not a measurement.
{"formula": "WSb2O6", "space_group": "P-1", "property": "point defect", "of": {"defect": "Mn on W's site", "site": ["W", "2i", 0.2277, 0.2714, 0.0107]}, "method": {"name": "r²SCAN supercell at one k-point, searched from several starting structures in PBEsol, relaxed in VASP, given its energies by single points in our DFT code, corrected for its size, and set against HSE06's band edges", "program": "VASP 6.6.1 for the supercells' structures, with our DFT code for their energies, our DFT code for the band edges and the permittivity, and pydefect 0.10.1 for the correction", "known_error": "Twenty-nine levels of Ti to Cu, nearly all in tetrahedral semiconductors, were 0.2 eV from measured ones on average, but both in gaps of over 3.5 eV were 0.8 too high; formation energies were 0.5 eV off for Schottky and Frenkel pairs, nearly all in halides, and a like calculation of neutral oxygen vacancies was 0.8 eV off. All those tests but the oxygen vacancies' had VASP's energies for the supercells, and not our DFT code's. The cells weren't relaxed again in our DFT code, which would usually change the energies only slightly. A capture's relaxation and emission peak are more sensitive to that."}, "notes": ["Where Mn has a partly filled d or f shell, its levels are less sure, since r²SCAN misplaces such a shell.", "Only the nearest neighbours are listed, so longer bonds may be left out. In such a compound of W, HSE06's gap may be too wide as well as too narrow, and the levels' depths err with it. The edges' error also passes into the formation energies of charged states, and of those with a shallow or localised carrier.", "The remaining notes are on the crystal's structure and ground state.", "The gap in r²SCAN is typically 20 to 30% too narrow, by our tests."], "caution": "Some of these results are doubtful; see the notes after them.", "values": {"host_band_gap_eV": 2.44, "stable_charges": [0, -1, -2, -3], "further_charges_may_be_stable": true, "transition_levels": [{"charges": "0/-1", "above_valence_band_eV": null, "below_conduction_band_eV": null}, {"charges": "-1/-2", "above_valence_band_eV": null, "below_conduction_band_eV": null}, {"charges": "-2/-3", "above_valence_band_eV": null, "below_conduction_band_eV": null}], "formation_energy_with_fermi_level_at_valence_band_top_eV": {"0": null, "-1": null, "-2": 5.18, "-3": 6.68}, "formation_energy_with_fermi_level_in_mid_gap_eV": 2.74, "growth_for_these_energies": {"favours_the_defect": "most", "chemical_potentials_from_elements_at_0_K_eV": {"Mn": -2.39, "W": -3.57}, "in_equilibrium_with": ["solid SbO₂ from the Materials Project", "solid MnWO₄ from the Materials Project"]}, "unpaired_electrons": {"0": 1, "-1": 2, "-2": 3, "-3": 4}}, "structure": {"cell": {"a": 7.471, "b": 7.501, "c": 10.252, "alpha": 70.81, "beta": 71.17, "gamma": 83.31}, "sites": [["W", "2i", 0.2277, 0.2714, 0.0107], ["W", "2i", 0.2681, 0.7734, -0.0002], ["Sb", "2i", 0.0683, 0.1255, 0.671], ["Sb", "2i", 0.1279, 0.5683, 0.6682], ["Sb", "2i", 0.3787, 0.9235, 0.3335], ["Sb", "2i", 0.425, 0.374, 0.3319], ["O", "2i", 0.0246, 0.7439, 0.9432], ["O", "2i", 0.0895, 0.7337, 0.1866], ["O", "2i", 0.1241, 0.8023, 0.434], ["O", "2i", 0.1942, 0.3774, 0.5635], ["O", "2i", 0.2424, 0.0895, 0.1852], ["O", "2i", 0.2504, 0.4747, 0.0599], ["O", "2i", 0.2453, 0.0253, 0.9435], ["O", "2i", 0.2659, 0.4031, 0.813], ["O", "2i", 0.3079, 0.1173, 0.4354], ["O", "2i", 0.3833, 0.69, 0.5626], ["O", "2i", 0.4011, 0.7576, 0.8147], ["O", "2i", 0.4749, 0.7541, 0.0577]], "relaxed_in": "r²SCAN", "starting_structure": "a calculated one from the Materials Cloud three-dimensional crystals database, as copied in the data set Massive Atomic Diversity"}, "ground_state": {"method": "r²SCAN", "program": "our DFT code", "energy_above_hull_meV_per_atom": 0, "magnetic_order": "none"}, "notes_on_the_results": {"notes": ["Charges from +1 to −3 were calculated, in a supercell of 72 atoms whose images lie 10.0 Å apart. There, at one mean-value k-point, away from Γ, VASP relaxed 30 defect structures with PBEsol, and then, with r²SCAN, the best at each charge that the defect held. A relaxation stops, often at its first step in the second functional, once it is predicted to gain under 4 meV more in the first or 8 meV in the second, and that gain is counted. One that runs out of steps may have up to 50 meV left. The size correction (after Kumagai and Oba) uses a static permittivity of 19 to 76 by axis. Of two sites it is on the one that is lowest at a charge of +1, by 0.10 eV in PBEsol. Its other charges were started only there, and on another site its levels may differ.", "Aligned by the mean electrostatic potential, HSE06's valence-band top lies 0.42 eV below r²SCAN's, and its conduction-band bottom 0.30 eV above r²SCAN's, whose gap is 1.72 eV with the supercell's settings. These values leave out spin–orbit coupling, which narrows the ground state's gap by 0.02 eV. Unless it is said below, a deep level stays put while those edges move, so its depth changes by that edge's shift.", "The formation energies and levels are from single points in our DFT code with r²SCAN, at the same k-point, on the structures that VASP relaxed: the perfect cell's and the defect's at charges of +1, 0, −1, −2 and −3. The elements' energies are our DFT code's too, as the chemical potentials are. The structures, the spins, the orbitals that decide which states count and the relaxation that follows a capture are VASP's. So are r²SCAN's own gap and band edges above, and the energy by which the perfect crystal traps a carrier, which therefore compares only roughly with the energies here.", "It isn't clear whether one of its orbitals shifts with a band edge from r²SCAN to HSE06, which leaves its level (−1/−2) unsettled.", "At a charge of +1, it has 6 O at 1.64 to 2.25 Å, where W had 6 O at 1.80 to 2.15 Å. At a charge of 0, with one unpaired electron and 63% of the atoms' spin on one Mn, it has 6 O at 1.77 to 2.07 Å, where W had 6 O at 1.80 to 2.15 Å. At a charge of −1, with two unpaired electrons and 78% of the atoms' spin on one Mn, it has 6 O at 1.77 to 2.08 Å, where W had 6 O at 1.80 to 2.15 Å. At a charge of −2, with three unpaired electrons and 92% of the atoms' spin on one Mn, it has 6 O at 1.84 to 2.04 Å, where W had 6 O at 1.80 to 2.15 Å. At a charge of −3, with four unpaired electrons and 93% of the atoms' spin on one Mn, it has 6 O at 1.88 to 2.18 Å, where W had 6 O at 1.80 to 2.15 Å.", "At a charge of +1, but for the move of the valence-band top to HSE06's, holes are bound hardly more deeply than in the perfect crystal, if at all, and may lie on the host. So that charge isn't counted. Whether a charge more positive than 0 is stable isn't known, since that turns on an energy that this method can't give.", "These numbers aren't settled, and are only for information. With the Fermi level at the valence-band top, the formation energy came out at 3.96 eV at a charge of +1, 4.11 eV at 0 and 4.55 eV at −1.", "O₂ is taken as no richer than at 1000 K and 1 bar, and all else is at 0 K. With the Fermi level less than 0.21 eV below the conduction-band bottom its energy is below zero, so it would form until it had pushed the Fermi level back.", "At one or more charges, the potentials at the distant atoms, on which the correction for the supercell's size is aligned, disagree among themselves. So that correction is unusually uncertain there, and the values that it's likeliest to spoil aren't given."]}, "run_times": {"this_property": ["Our DFT code, r²SCAN single point (36 atoms, 18 k-points): 23 s on 4 vCPUs (Intel Xeon 6975P-C).", "Our DFT code, HSE06 single point (36 atoms, 18 k-points): 93 s on 32 vCPUs (AMD EPYC).", "Our DFT code, r²SCAN single point with band energies (36 atoms, 45 k-points, bands at 4 k-points): 56 s on 4 vCPUs (Intel Xeon 6975P-C).", "Our DFT code, r²SCAN DFPT Γ-point phonons, permittivity and Born charges with their ground state (36 atoms, 40 k-points, further k-points of its own for the field's response): 6.6 min on 16 vCPUs (AMD EPYC).", "Our DFT code, r²SCAN DFPT Γ-point phonons with their ground state (36 atoms, 140 k-points): 23 min on 16 vCPUs (AMD EPYC).", "pydefect, finite-size charge corrections, 32 runs: 1 to 3 s each on 4 vCPUs, summing to 61 s.", "Our DFT code, r²SCAN single point, 6 runs (72 atoms, 1 k-point): from 43 s (spin-polarised) to 2.8 min (spin-polarised, charged cell) on 4 vCPUs (Intel Xeon), summing to 9.4 min.", "Its runs, timed or not, include those on the perfect crystal, and any on an element, but not those behind its hull of competing phases."]}}